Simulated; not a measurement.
{"formula": "Ag2TiF6", "space_group": "P-31m", "property": "band gap", "method": {"name": "HSE06, without phonons or spin–orbit coupling, but for the values that name the coupling", "program": "dft"}, "notes": ["HSE06's band edges were sought on its k-mesh, at points where the ground state's bands lie at or near their edges, and where its own levels pointed to a narrower gap. So a place that symmetry doesn't fix is usually taken from those bands, and is only rough.", "Coordinates of k are in the reciprocal axes of the conventional cell."], "structure": {"cell": {"a": 5.503, "c": 4.952}, "sites": [["Ag", "2c", "1/3", "2/3", 0], ["Ti", "1b", 0, 0, 0.5], ["F", "6k", 0.2787, 0, 0.2814]], "relaxed_in": "r²SCAN", "starting_structure": "a guess, made by putting other elements into another crystal's structure, and relaxing or resizing it with learned potentials"}, "values": {"band_gap_eV": 4.51, "gap_type": "indirect", "valence_top_at": "near k = (0.34, 0.33, 0.17)", "conduction_bottom_at": "Γ", "least_direct_gap_eV": 4.62, "least_direct_gap_at": "Γ", "band_gap_with_spin_orbit_eV": 4.46}, "ground_state": {"method": "r²SCAN", "program": "dft", "energy_above_hull_meV_per_atom": 0, "band_gap_eV": 2.95, "magnetic_order": "none"}, "notes_on_the_results": {"notes": ["The gap with spin–orbit coupling is HSE06's, less the 0.05 eV that the coupling takes from the gap in r²SCAN on this structure."], "on_the_method": {"known_error": "In our tests on ten ionic halides to which it gave 4 to 6 eV, HSE06 was 1.1 to 2.6 eV narrower than the measured band gap."}}, "run_times": {"this_property": ["HSE06 single point with band energies (9 atoms, 80 k-points, bands at 6 k-points): 16 s on 16 vCPUs (AMD EPYC).", "r²SCAN+SOC single point with band energies (9 atoms, 80 k-points, with a search for the band edges over many further k-points): 9 s on 16 vCPUs (AMD EPYC).", "Together these used 6.7 vCPU-minutes.", "Of these, the runs added for a study of the band edges with spin–orbit coupling (methods run: r²SCAN+SOC) used 2.4 vCPU-minutes.", "A calculation may also rest on runs that weren't added for it."]}}